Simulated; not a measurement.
{"formula": "AcMnAsO6", "space_group": "P312", "property": "altermagnetism and spin splitting", "method": {"name": "r²SCAN+U (U = 1.7 eV on Mn)", "program": "dft", "known_error": "Its classing of a given order agreed with a second analysis for all 137 antiferromagnets in our tests, so it is as sure as the calculated order and structure."}, "notes": ["These values belong to the calculated collinear order, which may well not be the real one, and another order would have others.", "The values leave out spin–orbit coupling.", "The remaining notes are on the crystal's structure and ground state.", "In our tests on oxides, the gap in r²SCAN with a U missed measured ones by 0.5 eV on average, and was about as often too wide as too narrow.", "r²SCAN+U can choose the wrong magnetic order, or give one to a crystal that really has none."], "values": {"is_altermagnet": false, "largest_spin_moment_within_a_sphere_μB": 2.61}, "structure": {"cell": {"a": 4.971, "c": 5.39}, "sites": [["Mn", "1a", 0, 0, 0], ["Ac", "1d", "1/3", "2/3", 0.5], ["As", "1e", "2/3", "1/3", 0], ["O", "6l", 0.343, 0.0553, 0.8057]], "relaxed_in": "r²SCAN+U (U = 1.7 eV on Mn)", "starting_structure": "a calculated one from the Alexandria database"}, "ground_state": {"method": "r²SCAN+U", "program": "dft", "energy_above_hull_meV_per_atom": 41, "magnetic_order": "antiferromagnetic"}, "notes_on_the_results": {"notes": ["In the calculated order, spins are opposed in 2/3 of the Mn–Mn pairs at 4.97 Å and in none at 5.39 Å. The real crystal's pattern can be another.", "It isn't an altermagnet, since a translation takes one spin's atoms to the other's, which makes the two spins' bands the same at every k-point. None of the orders that were searched is one."]}}